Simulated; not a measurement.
{"what": "the N 1s and Ga 2p XPS lines at a defect", "defect": "a dangling bond on N, backed by three Ga", "place": "1.0 Å into the GaN from interface 2, the N face, (000-1), of GaN under SiO₂", "stack": "SiO₂ on the polar faces of GaN", "series": ["XPS lines: the dangling bonds of one stack, in a stack of SiO₂ on the polar faces of GaN"], "model": "The clean cell has 266 atoms and is 11.5 × 11.5 Å in the plane. It repeats 12 Å of GaN and 13 Å of amorphous SiO₂, with no vacuum. In the plane the GaN has r²SCAN's lattice constant (a = 3.184 Å). The film is one small, fully bonded network of about 2.3 g/cm³, which stands in for the glass. Interface 1 has 12 Ga–O bonds to the film. Interface 2 has seven N–Si and four N–Ga bonds to the film, with four Ga atoms in the film beside it. Both faces' bonding was chosen by counting electrons, to fill every bond and to offset the crystal's polarisation. The cell has one threefold Ga atom and three threefold O atoms. The cell is one of 48 networks that were annealed by switching bonds under a model of springs, with six H atoms on chosen sorts of site. The learned potential PET-MAD relaxed the lowest, and r²SCAN chose among eight for a low energy, a clean gap, a small field in the channel and a usual density. The cell was aged until 47 anneals and pushes with PET-MAD proposed nothing that r²SCAN put 0.01 eV lower. r²SCAN then relaxed its atoms and its period. A real interface has many local structures, and this is only one.", "method": "XPS binding energies by ΔSCF in VASP 6.6.1, with plane waves to 420 eV and PAW potentials, in the screened hybrid HSE06, the meta-GGA r²SCAN and the GGA PBEsol, each self-consistent. A binding energy is the total energy with one core electron taken from one atom, less the ground state's, with the atoms held. The valence electrons relax about the hole. The hole is spherical and has no spin, and the other core electrons are frozen, so there are no multiplets, spin–orbit splittings, satellites or widths. The structures were relaxed beforehand in our DFT code's HSE06. The runs have the one k-point (¼, ¼, ¼). The electron leaves the cell, and the hole's periodic images are removed by this study's own solution of Komsa and Pasquarello's model, with the layers' calculated optical permittivities. That leaves a lone hole at its nearest interface, with the thick layer on each side going on for ever, and with any layer of under 8.5 Å between them as it is. No layer has free carriers. The defect has the lowest form that a search found near its site, from starts that were built by rule or proposed by learned potentials. It's named as it was built, and its bonds show what it became. Only a few of the added and near atoms have a hole. Most near ones were picked for a bond to an added atom or for the largest change of their potential in our DFT code, so they aren't typical. Each charge has the spin that a search for lower electronic states found in our DFT code, and keeps it with the hole. Of the charges that stayed at the defect, those given are up to three that HSE06 has lowest as the Fermi level crosses the gap of GaN, with the one at its top, and the neutral one of a bare O vacancy. None under −4 was tried, and those over +4 only for some impurities and added protons. The defect's own images are removed by that model too, with static permittivities, and its cell is lined up with the clean stack at the far atoms. The PAW files are Ga_d, H, N, O and Si_GW. VASP's warning from BRMIX comes once, as a charged cell's run starts from neutral atoms' densities, and is harmless there. Where mixing didn't settle, a run went on by direct minimisation, and any error from FEXCP is that first try's.", "known_errors": "Against measurements, this study's HSE06 values (r²SCAN's at metals) were off on average by 0.32 eV (28.4%) in 55 shifts of atoms at interfaces or defects (with the right sign in 50 of the 51 of 0.3 eV or more), 0.33 eV (12.1%) in 16 shifts between layers (with the right sign in 16 of the 16 of 0.3 eV or more) and 0.42 eV (42% of a typical shift of 1 eV) in 38 lines counted from another element's or from a metal's Fermi level. Our marks are 25% with nine right signs in ten for each of the first two groups, and 0.5 eV for the third. By those, the first misses. Without GeO₂'s values, whose miss led us to change Ge's PAW file, the first group was 0.29 eV (26.6%) off, and the first misses. 49 more measured values have no calculated one. A measured peak's assignment to a bonding is itself often inferred, and some were measured on another shell, as Ga's and Ge's 3d. Of the shifts in the first two groups, Ga's 6 were 0.39 eV (55%) off, too small. As a test of the frozen core, HSE06's shifts between gas molecules were set against all-electron ΔSCF in PySCF: N 1s was, on average over 5 shifts, 0.07 eV (2%) off; Ga 2p was, on average over 2 shifts, 0.08 eV (5%) too large. In r²SCAN, a cell of twice the area moved six shifts in three clean stacks by up to 0.04 eV (4% of a shift of 1 eV), and a 4 × 4 mesh of k-points by up to 0.01. A shift between two layers includes this model's interface dipole. Its error can only be judged from the band offsets, which have the functional's own error too. In our DFT code's HSE06 its barrier for holes from GaN into amorphous SiO₂, at its (0001) face, is 1.16 eV (53%) under the median of 4 laboratories' measurements, which span 1.4 eV. In our DFT code's HSE06 its barrier for holes from GaN into amorphous SiO₂, at its (000-1) face, is 1.60 eV (60%) under the median of 2 laboratories' measurements, which span 1.1 eV. Over this study's defects the size checks average 0.02, 0.03 and 0.07 eV at charges 0, ±1 and ±2 (about 9, 3 and 6% of the initial-state changes), though far-reaching forms have none. At ±3 and ±4, where few have one, the correction for the defect's images averages 0.4 eV (25%). No higher charge has one, so those are the least sure. ", "notes": ["An unpaired electron splits the lines of the atoms that it lies on, and the values are of the mean.", "No value is given where it wasn't run, as r²SCAN's hole had drawn electrons into an empty level. That is so in HSE06 for N15 in charge 0.", "No value is given where the hole pulls an empty level under the filled ones, and draws electrons into it, which sudden photoemission need not do. That is so in r²SCAN and PBEsol for N15 in charge 0, and in PBEsol for Ga30 in charge 0."], "conventions": "A shift is positive where the binding energy is higher, and counts from a layer's mean line in the clean stack: N 1s and Ga 2p from that of the GaN. A mean line is that of the layer's regular inner atoms, with their mean initial state and the mean screening of up to three of them. A shift's initial-state part is that of the core's Kohn–Sham level in the ground state, and its final-state part is the rest, which comes from how the hole is screened. Each binding energy is calculated as a difference from the same line in a gas, and put on an absolute scale by the measured N 1s at 405.56 eV in NH₃ (as given in Huang, J. Chem. Theory Comput., 20, 7990, 2024). A shift uses no measured value. The valence edge of GaN is its bulk's, at the layer's middle in the clean stack, in each functional's own bands, and a crystal's includes spin–orbit coupling. Its distance from this cell's last filled level is our DFT code's, with r²SCAN's for PBEsol. A measurement from the Fermi level is higher by that level's height over the edge. An IAO charge is an atom's charge in our DFT code's intrinsic atomic orbitals, in HSE06, without the hole. Atoms keep their numbers in the clean stack. A depth counts from the plane that divides two layers, which an interface's own atoms can lie on either side of. Interface 1 is the Ga face, (0001), of GaN under SiO₂. Interface 2 is the N face, (000-1), of GaN under SiO₂. Added atoms follow the last. A change is an atom's binding energy with the defect, less its own in the clean stack. Places in Å count from the defect's centre, with z across the layers. A size check is what a cell of twice the area, relaxed again, would add to a line's initial-state part, going by the potential at that atom in our DFT code's HSE06. The values don't include it.", "mean_lines_of_the_clean_stack": [{"line": "Ga 2p", "layer": "GaN", "inner_atoms": 45, "of_which_a_hole_counts_in_the_mean": 1, "shift_eV": "the zero", "Ga 2p binding energy from the valence edge of GaN, less that of gaseous GaCl₃ from the vacuum, eV": {"HSE06": -11.11, "r²SCAN": -10.52, "PBEsol": -10.16}, "standard_deviation_of_their_initial_state_shifts_in_PBEsol_eV": 0.11, "slope_of_the_layer's_initial_state_shifts_along_z_in_PBEsol_eV_per_nm": -0.02, "part of the line that is screening by the other layers, in the continuum model, eV": 0.05}, {"line": "N 1s", "layer": "GaN", "inner_atoms": 45, "of_which_a_hole_counts_in_the_mean": 1, "shift_eV": "the zero", "N 1s binding energy from the valence edge of GaN, eV": {"HSE06": 395.29, "r²SCAN": 395.77, "PBEsol": 396.26}, "standard_deviation_of_their_initial_state_shifts_in_PBEsol_eV": 0.08, "slope_of_the_layer's_initial_state_shifts_along_z_in_PBEsol_eV_per_nm": -0.02, "part of the line that is screening by the other layers, in the continuum model, eV": 0.05}], "the_same_atoms_in_the_clean_stack": [{"atom": "N15", "place": "0.8 Å into the GaN from interface 2", "bonds_angstrom": {"H174": 1.023, "Ga29": 1.932, "Ga22": 1.935, "Ga30": 1.943}, "iao_charge": -0.83, "N 1s shift, eV": {"HSE06": 0.7, "r²SCAN": 0.73, "PBEsol": 0.63}, "parts_of_PBEsol's_shift_eV": {"initial_state": 0.04, "final_state": 0.59}}, {"atom": "Ga30", "place": "1.5 Å into the GaN from interface 2", "bonds_angstrom": {"N9": 1.91, "N45": 1.923, "N14": 1.926, "N15": 1.943}, "iao_charge": 0.87, "Ga 2p shift, eV": {"HSE06": 0.01, "r²SCAN": 0.02, "PBEsol": 0.02}, "parts_of_PBEsol's_shift_eV": {"initial_state": -0.11, "final_state": 0.13}}], "with_the_defect": [{"charge": "0", "net_spin_moment_mu_B": 1, "hirshfeld_spins_in_dft's_HSE06": {"N15": 0.76}, "Fermi levels at which our DFT code's HSE06 has it lowest of the charges that stayed at the defect, in eV over the valence edge of GaN where that layer comes nearest, in a gap of 3.21 eV": [0.0, 1.67], "place": "1.0 Å into the GaN from interface 2", "atoms_with_a_hole": [{"atom": "N15", "which": "0.0 Å from the defect's centre", "place": "1.0 Å into the GaN from interface 2", "bonds_angstrom": {"Ga29": 1.92, "Ga22": 1.921, "Ga30": 1.924}, "bond_angles_degrees": [113, 119, 119], "iao_charge": -0.57, "size_check_eV": 0.0}, {"atom": "Ga30", "which": "1.9 Å from the defect's centre", "place": "1.5 Å into the GaN from interface 2", "bonds_angstrom": {"N9": 1.901, "N14": 1.921, "N15": 1.924, "N45": 1.933}, "iao_charge": 0.87, "Ga 2p shift, eV": {"HSE06": -0.04, "r²SCAN": -0.1}, "change_eV": {"HSE06": -0.05, "r²SCAN": -0.12}, "size_check_eV": 0.0}], "near_atoms_angstrom": {"N15": [0.0, 0.0, 0.0], "Ga22": [1.82, 0.55, 0.29], "Ga29": [-0.47, -1.85, 0.22], "Ga30": [-1.28, 1.36, 0.47], "N44": [-0.47, -1.79, 2.22], "Ga60": [0.02, -0.01, 2.91], "N37": [1.79, 0.52, 2.26], "O166": [-1.26, 1.42, -2.29], "N45": [-1.31, 1.3, 2.4], "N14": [-3.0, 0.79, -0.16], "O216": [1.93, 0.98, -2.3], "N6": [3.07, -0.71, -0.58], "N3": [0.88, -3.08, -0.31], "N9": [-0.84, 3.12, -0.1], "N1": [2.22, 2.38, -0.17], "N13": [-2.26, -2.35, -0.52], "O164": [1.42, -1.58, -2.68]}, "PBEsol's initial-state changes of the near atoms' lines, with no hole, eV": {"N15 1s": 0.47, "Ga22 2p": -0.06, "Ga29 2p": -0.01, "Ga30 2p": -0.08, "N44 1s": 0.07, "Ga60 2p": -0.01, "N37 1s": 0.01, "O166 1s": -0.02, "N45 1s": -0.02, "N14 1s": -0.04, "O216 1s": -0.07, "N6 1s": -0.03, "N3 1s": -0.02, "N9 1s": -0.04, "N1 1s": -0.02, "N13 1s": 0.0, "O164 1s": -0.08}}, {"charge": "−1", "net_spin_moment_mu_B": 0, "Fermi levels at which our DFT code's HSE06 has it lowest of the charges that stayed at the defect, in eV over the valence edge of GaN where that layer comes nearest, in a gap of 3.21 eV": [1.68, 3.21], "place": "1.0 Å into the GaN from interface 2", "atoms_with_a_hole": [{"atom": "N15", "which": "0.0 Å from the defect's centre", "place": "1.0 Å into the GaN from interface 2", "bonds_angstrom": {"Ga29": 1.836, "Ga22": 1.839, "Ga30": 1.844}, "bond_angles_degrees": [112, 118, 118], "iao_charge": -0.92, "N 1s shift, eV": {"HSE06": -1.99, "r²SCAN": -1.91, "PBEsol": -1.83}, "parts_of_PBEsol's_shift_eV": {"initial_state": -1.98, "final_state": 0.15}, "change_eV": {"HSE06": -2.69, "r²SCAN": -2.63, "PBEsol": -2.46}, "parts_of_PBEsol's_change_eV": {"initial_state": -2.02, "final_state": -0.44}, "size_check_eV": -0.02}, {"atom": "Ga30", "which": "1.8 Å from the defect's centre", "place": "1.5 Å into the GaN from interface 2", "bonds_angstrom": {"N15": 1.844, "N9": 1.928, "N14": 1.943, "N45": 1.968}, "iao_charge": 0.85, "Ga 2p shift, eV": {"HSE06": -1.06, "r²SCAN": -1.01, "PBEsol": -0.95}, "parts_of_PBEsol's_shift_eV": {"initial_state": -1.04, "final_state": 0.09}, "change_eV": {"HSE06": -1.07, "r²SCAN": -1.03, "PBEsol": -0.97}, "parts_of_PBEsol's_change_eV": {"initial_state": -0.93, "final_state": -0.04}, "size_check_eV": -0.02}], "near_atoms_angstrom": {"N15": [0.0, 0.0, 0.0], "Ga29": [-0.44, -1.76, 0.27], "Ga22": [1.73, 0.51, 0.33], "Ga30": [-1.22, 1.29, 0.5], "Ga60": [0.03, -0.03, 2.9], "N44": [-0.47, -1.82, 2.32], "N37": [1.82, 0.52, 2.34], "N45": [-1.32, 1.3, 2.47], "N14": [-2.99, 0.8, -0.11], "O166": [-1.34, 1.48, -2.38], "N6": [3.07, -0.72, -0.53], "N9": [-0.85, 3.1, -0.05], "N3": [0.88, -3.08, -0.23], "O216": [2.02, 1.0, -2.29], "N1": [2.21, 2.37, -0.11], "N13": [-2.26, -2.35, -0.45], "O164": [1.44, -1.59, -2.65]}, "PBEsol's initial-state changes of the near atoms' lines, with no hole, eV": {"N15 1s": -2.02, "Ga29 2p": -0.91, "Ga22 2p": -0.91, "Ga30 2p": -0.93, "Ga60 2p": -0.56, "N44 1s": -0.67, "N37 1s": -0.65, "N45 1s": -0.63, "N14 1s": -0.5, "O166 1s": -0.78, "N6 1s": -0.49, "N9 1s": -0.48, "N3 1s": -0.47, "O216 1s": -0.59, "N1 1s": -0.47, "N13 1s": -0.5, "O164 1s": -0.58}}], "agreement_of_the_functionals_on_the_changes": {"margin": 0.1, "all methods": {"on_each_atom's_sign": {"agree": 2, "disagree": 0, "too_close_to_tell": 1}, "on_each_pair's_order": {"agree": 3, "disagree": 0}}, "r²SCAN against HSE06": {"on_each_atom's_sign": {"agree": 2, "disagree": 0, "too_close_to_tell": 1}, "on_each_pair's_order": {"agree": 3, "disagree": 0}, "mean_difference": 0.01, "mean_absolute_difference_as_percent_of_the_mean_size": 4.5, "mean_absolute_difference_in_changes_between_atoms_as_percent_of_their_mean_size": 4.9}, "PBEsol against HSE06": {"on_each_atom's_sign": {"agree": 2, "disagree": 0}, "on_each_pair's_order": {"agree": 1, "disagree": 0}, "mean_difference": 0.165, "mean_absolute_difference_as_percent_of_the_mean_size": 8.8, "mean_absolute_difference_in_changes_between_atoms_as_percent_of_their_mean_size": 8.0}}, "median minutes for one hole on 32 CPUs, with each functional starting from the last one's orbitals": {"PBEsol": 9.8, "r²SCAN": 12.5, "HSE06": 86.1}, "run_times": ["single points of the ground state in VASP, in PBEsol, then r²SCAN, then HSE06, 3 runs (265 to 266 atoms): 4,218 to 7,221 s each on 32 vCPUs (Intel Xeon).", "single points with a core hole in VASP, in PBEsol, then r²SCAN, then HSE06, 7 runs (265 to 266 atoms): 2,924 to 11,107 s each on 32 vCPUs (AMD EPYC, Intel Xeon).", "single points with a core hole in VASP, in PBEsol, then r²SCAN (265 atoms): 3,211 s on 32 vCPUs (AMD EPYC)."]}